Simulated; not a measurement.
{"formula": "Rb2Hg2PdBr4Cl4", "space_group": "C2/m", "property": "electric field gradients and quadrupole couplings", "method": {"name": "r²SCAN+rVV10", "program": "dft", "known_error": "These runs use's own PAW data, which differ from the ground state's."}, "notes": ["The gradients are for atoms at rest. Vzz is the tensor's principal value of largest size. A coupling is the size of eQVzz/h, for the isotope's tabulated quadrupole moment Q (Stone, IAEA, INDC(NDS)-0833, 2021). A site's number counts its element's sites in the structure's order.", "Spin–orbit coupling is left out, which can move the gradients at and beside Hg. In our tests it moved some heavy elements' by next to nothing, and Bi's in Bi₂Se₃ by over half.", "We haven't compared a gradient at Hg with measurement, so the known error doesn't cover it.", "The remaining notes are on the crystal's structure and ground state.", "In our tests on compounds of Rh, Ir, Pd, Pt or Au with oxygen or a halogen, the gap in r²SCAN+rVV10 was typically 30 to 50% narrower than HSE06's, which may itself be too wide."], "values": {"sites": {"Rb": {"Vzz_1e21_V_per_m2": -2.16, "asymmetry": 0.57, "isotope": "87Rb", "quadrupole_coupling_size_MHz": 6.97, "highest_NQR_line_MHz": 3.67}, "Hg": {"Vzz_1e21_V_per_m2": -47.9, "asymmetry": 0.26, "Vzz_axis": "towards a neighbouring Br", "isotope": "201Hg", "quadrupole_coupling_size_MHz": 449, "highest_NQR_line_MHz": 227}, "Pd": {"Vzz_1e21_V_per_m2": null}, "Br1": {"Vzz_1e21_V_per_m2": 44.7, "asymmetry": 0.1, "isotope": "79Br", "quadrupole_coupling_size_MHz": 334, "highest_NQR_line_MHz": 167}, "Br2": {"Vzz_1e21_V_per_m2": 45.2, "asymmetry": 0.12, "isotope": "79Br", "quadrupole_coupling_size_MHz": 337, "highest_NQR_line_MHz": 169}, "Cl": {"Vzz_1e21_V_per_m2": 16.2, "asymmetry": 0.28, "isotope": "35Cl", "quadrupole_coupling_size_MHz": 32.1, "highest_NQR_line_MHz": 16.3}}}, "structure": {"cell": {"a": 11.681, "b": 6.802, "c": 9.956, "beta": 109.31}, "sites": [["Rb", "4i", 0.3905, 0, 0.1573], ["Hg", "4i", 0.1304, 0, 0.3967], ["Pd", "2a", 0, 0, 0], ["Br", "4i", 0.094, 0, 0.702], ["Br", "4i", 0.3539, 0, 0.5041], ["Cl", "8j", 0.1303, 0.2382, 0.1332]], "relaxed_in": "r²SCAN+rVV10", "starting_structure": "a calculated one from the Open Quantum Materials Database"}, "ground_state": {"method": "r²SCAN+rVV10", "program": "dft", "energy_above_hull_meV_per_atom": 0, "magnetic_order": "none"}, "notes_on_the_results": {"notes": ["In 10²¹ V/m², Vzz comes out as −19.8 (asymmetry 0.02) at Pd. That isn't given as a value, since it's what is left of large parts that cancel, on which our codes have disagreed."]}, "run_times": {"this_property": ["r²SCAN+rVV10 single point with electric field gradients (13 atoms, 108 k-points): 24 s on 4 vCPUs (Intel Xeon)."]}}